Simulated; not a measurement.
{"formula": "RbIn(SeO3)2", "space_group": "Pnma", "property": "lattice thermal conductivity", "of": {"temperature_K": 600}, "method": {"name": "the phonons' Boltzmann equation with three-phonon, four-phonon and isotope scattering, and wave-like tunnelling between branches, on forces from r²SCAN", "program": "The DFT code, phono3py 4.13 and FourPhonon 1.3, with our own scripts for the force constants", "known_error": "In our tests near 300 K, some in PBEsol, crystals that were too anharmonic for this method or had imaginary modes came out at 0.3 to 4 times the measured value."}, "notes": ["An element's sites are numbered in the order in which the structure lists them.", "Wavevectors q are in the reciprocal axes of the conventional cell.", "The remaining notes are on the crystal's structure and ground state.", "The gap in r²SCAN is typically 20 to 30% too narrow, by our tests."], "caution": "Some of these results are doubtful; see the notes after them.", "values": {"conductivity_W_per_m_K": null}, "structure": {"cell": {"a": 15.894, "b": 5.589, "c": 7.713}, "sites": [["Rb", "4c", 0.1102, 0.25, 0.079], ["In", "4c", 0.3713, 0.25, 0.1851], ["Se", "4c", 0.022, 0.25, 0.6191], ["Se", "4c", 0.2286, 0.25, 0.4985], ["O", "4c", 0.3334, 0.25, 0.4529], ["O", "4c", 0.4165, 0.25, 0.9181], ["O", "8d", 0.033, 0.0143, 0.7574], ["O", "8d", 0.2243, 0.0148, 0.6385]], "relaxed_in": "r²SCAN", "starting_structure": "a measured one from the Crystallography Open Database"}, "ground_state": {"method": "r²SCAN", "program": "dft", "energy_above_hull_meV_per_atom": 0, "magnetic_order": "none"}, "notes_on_the_results": {"notes": ["The conductivity isn't settled, since at 600 K the calculated widths of its phonons are on average 14.7% of their frequencies, and we trust this perturbation theory only up to 8%. Without four-phonon scattering, whose calculated rates are unsure once they are so high, the mean width would be 6.0%. The fitted force constants give no imaginary phonon.", "The solution itself came to 0.72 W/(m K), as a mean over directions. That and the figures below may be far off, and count as no values. In our tests, crystals that were too anharmonic mostly came out at 0.4 to 0.9 times their measured conductivities, but CuI at 4 times. The force constants were fitted to the forces in 36 randomly displaced supercells, with Born charges found by perturbation theory with r²SCAN.", "By direction, the solution came to 0.64 W/(m K) along a, 1.03 along b and 0.48 along c.", "The heat capacity is 2.24 MJ/(m³ K). In displacements as large as classical thermal motion's, the cubic forces are 24% of the harmonic ones. The strongest bonds set that figure, which says little of a loosely held atom. Over all the modes, most of which carry little heat, the phonons' widths are on average 14.7% of their frequencies, and would be 6.0% without four-phonon scattering. Four-phonon collisions make 39% of the scattering of those that carry the heat.", "Half of the heat is carried by phonons below 42 cm⁻¹, and nine tenths below 236, in a spectrum that reaches 850 and whose widest gap runs from 546 to 691. Half is carried by free paths of over 3.8 nm, in modes that hold 0.58% of the heat capacity. Half is carried by phonons that are faster than 1.9 km/s, and half by those that live longer than 1.8 ps. These medians follow whichever modes still carry the heat, so more scattering can raise them. Those figures are of the mean over directions. In the worst one, half of the heat is carried by modes that hold 0.14% of the heat capacity, and the carriers' velocities have a median component that way of 1.3 km/s, and their lifetimes a median of 3.0 ps. In the best, those are 0.55%, 1.7 km/s and 1.7 ps.", "By frequency, in steps of 100 cm⁻¹ from zero, the shares of the heat are 81, 9, 3, 2, 0 and 1%, with 4% above 600. By branch, counted from the lowest at each wavevector, the first 6 carry 22, 16, 17, 5, 6 and 3%, and the other 114 together 31%.", "These are the 8 modes with the largest shares of the heat on this mesh of 105 wavevectors, each with its number of equivalent wavevectors, its frequency, speed and lifetime, and their joint share: branch 3 at q = (0, 0, 1/5), ×2, 23 cm⁻¹, 2.4 km/s, 10 ps, 5.6%; branch 1 at q = (0, 1/7, 0), ×2, 18 cm⁻¹, 2.3 km/s, 11 ps, 5.4%; branch 1 at q = (1/3, 1/7, 0), ×4, 24 cm⁻¹, 2.3 km/s, 5.0 ps, 3.9%; branch 5 at q = (1/3, 1/7, 0), ×4, 50 cm⁻¹, 3.8 km/s, 1.8 ps, 3.7%; branch 3 at q = (0, 1/7, 0), ×2, 44 cm⁻¹, 4.2 km/s, 2.2 ps, 3.6%; branch 2 at q = (0, 1/7, 0), ×2, 19 cm⁻¹, 2.3 km/s, 6.6 ps, 3.3%; branch 2 at q = (1/3, 1/7, 0), ×4, 25 cm⁻¹, 2.2 km/s, 4.2 ps, 3.3%; branch 2 at q = (1/3, 0, 0), ×2, 17 cm⁻¹, 2.3 km/s, 7.4 ps, 2.8%. The modes nearest Γ also stand for the longer waves that the mesh misses, so their shares, and those of the lowest frequencies, depend on the mesh. The four-phonon rates are sampled at random, so the lifetime and share of a mode that is scattered mostly that way can be far off.", "It would be 39% higher without four-phonon scattering, the same with one isotope of each element, and the same by relaxation times, which treat every collision as resisting the flow. Tunnelling between modes gives 65% of it, or 0.47 W/(m K), which is left out of the shares of the heat above. Our own correction for the longest sound waves, which phono3py's mesh samples poorly, gives 7% of the conductivity. In grains of 100 nm, whose walls scatter every phonon, it is 0.70 W/(m K), or 97% as much. That includes 0.47 W/(m K) of tunnelling, which was calculated again with the walls' scattering added to the modes' widths. Of the heat in those grains, tunnelling aside, half is carried below 44 cm⁻¹ and nine tenths below 248, and the lowest three branches carry 52%. With tunnelling, the conductivity within such a grain is 0.63 W/(m K) along a, 1.00 along b and 0.46 along c. Tunnelling isn't calculated again for the mean values without four-phonon scattering and with one isotope of each element, but is held at 0.47 W/(m K).", "By the fitted force constants, the lowest optical mode at Γ is 36 cm⁻¹, moving the atoms mostly along b, with 48% of its kinetic energy on O (39% on O4), 22% on In and 21% on Se (14% on Se2); and the lowest mode of the waves that double the cell, at q = (1/2, 0, 0), is 23 cm⁻¹, moving the atoms mostly along b, with 34% of its kinetic energy on Se (19% on Se2 and 16% on Se1), 25% on In, 23% on O (11% on O4) and 17% on Rb. Under 40 cm⁻¹ the fit can be off by tens of cm⁻¹, and can hide a weak instability. A mode can be low because its atoms are heavy, so these shares needn't show which atom is held most loosely.", "At 600 K its phonons are strongly damped. Heat then also shifts their frequencies, which is left out, and can change the value by a third or more.", "A separate calculation of its harmonic spectrum, by frozen waves, found no imaginary mode at its own wavevectors."]}, "run_times": {"this_property": ["Drawing of randomly displaced supercells: 3 s on 4 vCPUs (AMD EPYC).", "r²SCAN single point, 40 runs: from 12 s (120 atoms, 2 k-points) to 41 s (200 atoms, 2 k-points) on 16 vCPUs (AMD EPYC), summing to 16 min.", "r²SCAN DFPT permittivity and Born charges with their ground state (40 atoms, 12 k-points, further k-points of its own for the field's response): 48 s on 16 vCPUs (AMD EPYC).", "phono3py and FourPhonon, phonon Boltzmann transport with three-phonon scattering and randomly sampled four-phonon processes, after a fit of force constants to given forces (40 atoms, 105 three-phonon q-points): 7.2 min on 16 vCPUs (AMD EPYC).", "Together these used 6.4 vCPU-hours."]}}